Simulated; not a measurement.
{"formula": "K3EuGe2O7", "space_group": "P6_3/mmc", "property": "relaxed structure and formation energy", "method": {"name": "r²SCAN", "program": "dft", "known_error": "On oxides and halides in our tests, it missed measured formation enthalpies by 0.07 eV per atom and volumes by 1% on average. Its competing phases and elements may have used any of our builds. Put on one zero, their energies agreed within 0.13 meV per atom in nine of ten, but about one magnetic run in fifty ended in another state."}, "notes": ["A learned potential took the relaxation's first steps, and DFT finished it. No distortion of lower symmetry was looked for, except any that an order of spins or orbitals brings, so the crystal may be unstable against one.", "The hull is built from a list of measured and predicted phases of these elements, in the same method. Most of those were relaxed by a learned potential and then loosely by DFT, which in a few left the potential's cell as it was.", "A label such as K1 counts that element's sites, in the structure's order.", "Our list of phases has no other structure of this formula, so none was compared.", "r²SCAN puts Eu's filled 4f levels too high, which narrows the gap of a compound of divalent Eu or closes it, and its volume can be 5% too small. It also binds trivalent Eu too weakly, by about 0.6 eV for each Eu atom beyond its usual error, in our test against measurement.", "Beside the open 4f shell of trivalent Ce, Eu or Yb, the gap in r²SCAN usually opens at the 4f levels, and was 4 to 8 times too narrow in our tests on five oxides.", "r²SCAN can choose the wrong magnetic order, or give one to a crystal that really has none."], "caution": "Some of these results are doubtful; see the notes after them.", "structure": {"cell": {"a": 5.996, "c": 14.838}, "sites": [["K", "2b", 0, 0, 0.25], ["K", "4f", "1/3", "2/3", 0.5837], ["Eu", "2a", 0, 0, 0], ["Ge", "4f", "1/3", "2/3", 0.1311], ["O", "2c", "1/3", "2/3", 0.25], ["O", "12k", 0.1742, 0.3484, 0.0948]], "relaxed_in": "r²SCAN", "before_relaxation": {"source": "a guess, made by putting other elements into another crystal's structure, and relaxing or resizing it with learned potentials", "space_group": "P6_3/mmc", "cell": {"a": 5.999, "c": 14.844}, "sites": [["K", "2b", 0, 0, 0.25], ["K", "4f", "1/3", "2/3", 0.5846], ["Eu", "2a", 0, 0, 0], ["Ge", "4f", "1/3", "2/3", 0.1314], ["O", "2c", "1/3", "2/3", 0.25], ["O", "12k", 0.1737, 0.3474, 0.0953]]}}, "values": {"formation_energy_eV_per_atom": -2.187, "energy_above_hull_meV_per_atom": 0, "cohesive_energy_eV_per_atom": 4.68, "band_gap_eV": 0.7, "gap_is_direct": true, "least_direct_gap_eV": 0.7, "density_g_per_cm3": 3.78, "volume_Å3_per_atom": 17.77, "magnetic_order": "ferromagnetic", "kind_of_order_is_decided_in_this_method": false, "net_moment_μB_per_formula_unit": 6.0, "dimensions_of_bonding": 3, "is_polar": false, "nearest_neighbours_Å": {"Ge–O": 1.74, "Eu–O": 2.29, "K–O": 2.93}, "neighbours": {"K1": "9 O (6 at 2.93 and 3 at 3.46 Å)", "K2": "9 O (6 at 3.00 and 3 at 3.12 Å)", "Eu": "6 O at 2.29 Å [EuO₆ octahedron, angles 86 to 94°]", "Ge": "4 O (3 at 1.74 and 1 at 1.76 Å) [GeO₄ tetrahedron]", "O1": "2 Ge at 1.76 Å (180° apart) and 3 K at 3.46 Å", "O2": "1 Ge at 1.74 Å, 1 Eu at 2.29 Å and 4 K (1 at 2.93, 2 at 3.00 and 1 at 3.12 Å)"}, "shortest_distances_of_other_pairs_Å": {"K–Ge": 3.19, "Ge–Ge": 3.53, "K–Eu": 3.68, "Eu–Ge": 3.97}, "lowest_mixture_of_other_formulas": [{"formula": "K2GeO3", "space_group": "Cmce", "share_of_atoms": 0.692, "formation_energy_eV_per_atom": -1.932, "structure_is_by_analogy": true}, {"formula": "Eu2GeO5", "space_group": "Pnma", "share_of_atoms": 0.308, "formation_energy_eV_per_atom": -2.73, "structure_is_by_analogy": true}], "energy_above_that_mixture_meV_per_atom": -9}, "notes_on_the_results": {"notes": ["Another state ties with parallel spins, which are shown by convention.", "The lowest orders that were compared lie within 1 meV per magnetic atom of each other, so in this method the crystal would order only below about 10 K, if at all, unless other pairs of spins couple more strongly.", "Through its 6 O, Eu shares corners with 6 Ge. Through its 4 O, Ge shares corners with 3 Eu and 1 Ge (Ge–O–Ge 180°). That count leaves out K.", "The formation energy is relative to bcc K, distorted bcc Eu (antiferromagnetic in r²SCAN), diamond Ge and O₂ molecules.", "The relaxed crystal is itself among the listed phases, one built by analogy with a form of K₃LuSi₂O₇.", "Its Eu has a moment of about 6 μB, which marks it as trivalent, or nearly so. The real trivalent ion has no moment in its ground state, since its orbital moment, which is left out here, cancels its spin. r²SCAN also puts its one empty majority-spin 4f level at or just above the Fermi level, which closes any real gap or makes it far too narrow.", "The magnetic order is undecided, since the lowest states are too close to rank with confidence.", "The gap depends on the order: in r²SCAN and on the same k-points, another state, with opposed spins and no net moment, has a gap that is 0.08 eV wider.", "The band gap is direct, at Γ. Both edges of the gap belong to the majority spin. The valence bands are as high at M, to within 0.01 eV."]}, "run_times": {"relaxation_and_ground_state": ["The learned potential PET-OMat, first guess at the structure, which DFT may not use (26 atoms): 13 s on 4 vCPUs (AMD EPYC).", "r²SCAN single point, 2 runs (26 atoms, spin-polarised): 39 s (32 k-points) and 44 s (50 k-points, light settings) on 4 vCPUs (Intel Xeon).", "r²SCAN single point, 10 runs (spin-polarised): from 13 s (26 atoms, 72 k-points, light settings) to 92 s (52 atoms, 72 k-points) on 16 vCPUs, summing to 6.0 min.", "r²SCAN relaxation (26 atoms, 50 k-points, spin-polarised, 5 steps): 22 s on 16 vCPUs (Intel Xeon).", "r²SCAN single point with band energies, 2 runs (26 atoms, 144 k-points, spin-polarised): 38 s (bands at 18 k-points) and 55 s (bands at 45 k-points) on 16 vCPUs (Intel Xeon).", "Together these used 2.2 vCPU-hours."]}}